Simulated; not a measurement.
{"formula": "Zr6PdIn", "space_group": "I4/mmm", "property": "plasma frequency and Fermi velocity", "method": {"name": "r²SCAN", "program": "The DFT code and BoltzTraP2 26.3.1", "known_error": "In our tests on 28 metals, its plasma frequencies missed the measured ones by 13% in the median and were mostly too high, most of all in the magnets Fe and FeSn, at 1.7 and 2.6 times the measured."}, "notes": ["BoltzTraP2 interpolated the bands from 1826 irreducible k-points. The sums over the Fermi surface are at 300 K, without spin–orbit coupling. The plasma frequency is Drude's, unscreened. All electrons are taken to have one mean free path λ, which isn't calculated. Correlations that make electrons heavier are left out."], "values": {"plasma_frequency_eV": 2.83, "rms_fermi_velocity_1e5_m_per_s": 3.03, "resistivity_times_mean_free_path_1e-16_ohm_m2": 20.4, "lowest_plasma_frequency_eV": 2.06, "highest_plasma_frequency_eV": 3.14, "resistivity_times_mean_free_path_along_best_axis_1e-16_ohm_m2": 16.6, "resistivity_times_mean_free_path_along_worst_axis_1e-16_ohm_m2": 37.8}, "structure": {"cell": {"a": 4.484, "c": 17.369}, "sites": [["Zr", "4e", 0, 0, 0.2496], ["Zr", "8g", 0, 0.5, 0.1195], ["Pd", "2a", 0, 0, 0], ["In", "2b", 0, 0, 0.5]], "relaxed_in": "r²SCAN", "starting_structure": "a calculated one from the Alexandria database"}, "ground_state": {"method": "r²SCAN", "program": "dft", "energy_above_hull_meV_per_atom": 86, "magnetic_order": "none"}, "notes_on_the_results": {"notes": ["The plasma frequency is 3.14 eV in the ab plane and 2.06 along c, with a root mean square of 2.83. On their own k-mesh, these sums have 0.73 states per eV and atom at the Fermi level.", "The resistivity times λ is 16.6 × 10⁻¹⁶ Ω m² in the ab plane and 37.8 along c, with a harmonic mean of 20.4."]}, "run_times": {"this_property": ["r²SCAN single point with band energies, 2 runs (8 atoms, 243 k-points): 8 s (bands at 60 k-points) and 9 s (bands at 108 k-points) on 4 vCPUs (AMD EPYC).", "r²SCAN single point with band energies, 8 runs (8 atoms, 243 k-points): from 9 s (bands at 320 k-points) to 26 s (bands at 913 k-points) on 16 vCPUs, summing to 2.2 min.", "BoltzTraP2, band interpolation and Boltzmann transport, 5 runs (8 atoms): from 3 s (8 bands, 60 irreducible k-points) to 22 s (8 bands, 1,826 irreducible k-points) on 4 vCPUs (AMD EPYC), summing to 38 s.", "Together these used 39 vCPU-minutes."]}}